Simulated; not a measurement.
{"molecule": "TiClBr", "what": "How bromochlorotitanium ionises, takes up an electron and breaks into ions, in the gas", "formula": "BrClTi", "about": "Each species is calculated as one molecule in vacuum, in its lowest form found. Molecules are chosen to fill series, and some have never been made.", "series": ["The ions of MClBr, in the gas", "The ions of TiBrX, in the gas", "The ions of TiClX, in the gas", "The ions of TiClₙBr, in the gas", "The ions of TiCl₂₋ₙBrₙ, in the gas", "The ions of TiClBrₙ, in the gas", "Ions by the loss of Cl from MClBr, in the gas", "Ions by the loss of X from TiBrX, in the gas", "Ions by the loss of Cl from TiClX, in the gas", "Ions by the loss of Cl from TiClₙBr, in the gas", "Ions by the loss of Cl from TiClBrₙ, in the gas", "Ions by the loss of Br from MClBr, in the gas", "Ions by the loss of Br from TiBrX, in the gas", "Ions by the loss of X from TiClX, in the gas", "Ions by the loss of Br from TiClₙBr, in the gas", "Ions by the loss of Br from TiClBrₙ, in the gas"], "method": {"program": "PySCF 2.15.1, with density fitting. Our own code converges most of its orbitals, by direct minimisation, moves the atoms, and does some of its sums in a faster order.", "structures": "Relaxed in ωB97X-D3(BJ) and def2-TZVP (def2-SVP on C and H past 12 atoms), with core potentials beyond Kr, and with diffuse s and p functions for an anion. Differences of its forces gave the harmonic vibrations. Hirshfeld's charges and spins rest on spherical, spin-restricted Hartree–Fock atoms in their ground configurations, with fractional fillings.", "search": "A neutral's shapes, conformers and spins were searched with the learned potential OrbMol-v2, and then with DFT. Each ion was relaxed in its likely spins, first in def2-SVP, from the neutral's structure, from forms that the potential proposed and, with up to 8 atoms, from stretched and bent ones. It's the lowest form that any start reached, even if its bonds changed. Other isomers weren't searched for, and may lie lower.", "energies": "Differences of single points on those structures, with all electrons and scalar relativity (X2C), in x2c-TZVPPall with diffuse s, p and d functions (on H, x2c-TZVPall with a diffuse s). Each electronic state is the lowest found in ωB97X-D3(BJ), and the other methods start from it. Open shells are unrestricted, and so is a singlet where that was found to lower it. The main method is ωB97M-V, whose VV10 term is added after convergence, and B2GP-PLYP is a double hybrid. Each species has the spin that is lowest in ωB97M-V, unless all three other functionals put another lower. PBE0, and r²SCAN more so, tend to spread a hole or an extra electron too widely, which makes such ions too stable. An anion counts only if it holds its electron, in ωB97M-V and at its own structure, since the energy of one that doesn't depends on the basis.", "CCSD(T)": "On BHandHLYP's determinant of the same state, in x2c-QZVPPall with diffuse s to f functions (on H, x2c-TZVPPall with diffuse s and p). The empty orbitals are cut to the natural ones with fillings over about 10⁻⁴, and MP2 adds the rest. The valence is correlated, with the outer core of groups 1 to 12 and the filled d shell of groups 13 and 14. It isn't extrapolated to a complete basis.", "shared_terms": "Every method's value includes the same spin–orbit shift, from two-component X2C with Boettger's screening, in a split-valence basis, with 30% exact and 70% non-collinear Slater exchange, whose spin part is scaled where a transition metal's spin would otherwise change. In tests that scaling itself lowered a state by up to 0.14 eV (2% of an ionisation energy), and which states had it isn't recorded. The shift can also miss much of a degenerate level's lowering, which matters most in small radicals of heavy metals. Adiabatic values and thresholds are for 0 K, with the same unscaled zero-point energies. Vertical ones have none. An affinity is positive where the anion lies below the neutral.", "neutrals_whose_search_was_refined_in_PBE0-D3(BJ)_in_dft": ["TiBr", "TiCl"]}, "checks_against_measurements": ["On 24 measured vertical ionisation energies of transition metals' compounds (d⁰ and d¹⁰ halides and oxides, metallocenes and two carbonyls), ωB97M-V is off by a mean of 0.22 eV (2.3%), which passes the limit of 5% that was set beforehand, as do its trends. Its mean signed error is -0.7%, and its largest is 0.64 eV. Its differences between related molecules are 32% off, and 27 of the 30 that are clearly not zero have the right sign. The other methods' mean errors are PBE0-D3(BJ) 3.5% on 24, r²SCAN-D4 4.2% on 24, B2GP-PLYP-D3(BJ) 4.2% on 24, CCSD(T) 1.6% on 16.", "On 23 measured adiabatic ionisation energies of transition metals' compounds (small oxides, carbonyls, Cp compounds and three monofluorides), ωB97M-V is off by a mean of 0.22 eV (2.9%), which passes the limit of 5% that was set beforehand, as do its trends. It had no case like this one, so this counts as unchecked.", "On 36 measured adiabatic electron affinities of transition metals' compounds (mostly oxides and carbonyls, with only two halides), ωB97M-V is off by a mean of 0.20 eV (9.8%), which passes the limit of 12% that was set beforehand, as do its trends. It had no case like this one, so this counts as unchecked.", "On 14 measured vertical detachment energies (two thirds of them of metal halides' closed-shell anions), ωB97M-V is off by a mean of 0.13 eV (2.7%), but that is too few to judge. It gave no value for 1 more. Its mean signed error is -2.0%, and its largest is 0.22 eV. Its differences between related molecules are 17% off, and 5 of the 5 that are clearly not zero have the right sign. The other methods' mean errors are PBE0-D3(BJ) 11.1% on 14, r²SCAN-D4 15.0% on 14, B2GP-PLYP-D3(BJ) 5.4% on 14, CCSD(T) 1.2% on 14.", "On 16 measured thresholds of dissociative ionisation (of halomethanes, three hydrides and three carbonyls), ωB97M-V is off by a mean of 0.25 eV (2.1%), which passes the limit of 3% that was set beforehand, as do its trends. It had no case like this one, so this counts as unchecked.", "Vertical affinities and the other thresholds have no check of their own."], "check_of_the_search": "120 of these molecules, of up to 25 atoms, were drawn at random and calculated again from other starts, with twice the search. Of 63 main-group ones, 59 kept their ionisation energies and adiabatic affinity within 0.05 eV (about 0.5% of an ionisation energy), and in 1 a value changed by over 0.2 eV or only one search found the ion. Of 57 with a transition metal, 54 kept their ionisation energies and adiabatic affinity within 0.05 eV (about 0.5% of an ionisation energy), and in none a value changed by over 0.2 eV or only one search found the ion.", "check_in_a_second_code": "Psi4 1.11 repeated ωB97M-V's single points for 56 small molecules drawn at random, from its own first guess and with no search for the electronic state. Of 99 adiabatic ionisation energies and affinities, 88 agree within 0.02 eV (about 0.2% of an ionisation energy, or 1% of an affinity), and 9 differ by over 0.1 eV. In 8 of those Psi4's total energies are the higher, as they would be if it stopped in a higher state. The median difference is 0.3 meV. ", "doubts": ["Some of these results are doubtful; see the notes after them."], "ionisation": {"vertical_ionisation_energy": {"eV": {"ωB97M-V": 8.44, "PBE0-D3(BJ)": 8.34, "r²SCAN-D4": 8.21, "B2GP-PLYP-D3(BJ)": 8.35, "CCSD(T)": 8.4}, "agreement": "They agree on its sign, and span 0.23 eV (3% of ωB97M-V's).", "of_which_eV": {"spin–orbit": 0.0}}, "adiabatic_ionisation_energy": {"eV": {"ωB97M-V": 8.12, "PBE0-D3(BJ)": 8.01, "r²SCAN-D4": 7.86, "B2GP-PLYP-D3(BJ)": 8.03, "CCSD(T)": 8.04}, "agreement": "They agree on its sign, and span 0.26 eV (3% of ωB97M-V's).", "of_which_eV": {"zero-point": 0.02, "spin–orbit": 0.0}}, "the_ion's_relaxation_from_the_neutral's_structure_in_ωB97M-V_eV": -0.33, "the_orbital_that_is_emptied_in_ωB97M-V": {"percent_on": {"Ti 3d": 59, "Ti 4s": 32}, "rms_radius_Å": 1.4, "without_that_electron_it_is_a": "doublet"}}, "attachment": {"vertical_electron_affinity": {"eV": {"ωB97M-V": 1.41, "PBE0-D3(BJ)": 1.13, "r²SCAN-D4": 1.19, "B2GP-PLYP-D3(BJ)": 1.19, "CCSD(T)": 1.37}, "agreement": "They agree on its sign, and span 0.28 eV (20% of ωB97M-V's).", "of_which_eV": {"spin–orbit": 0.0}}, "adiabatic_electron_affinity": {"eV": {"ωB97M-V": 1.32, "PBE0-D3(BJ)": 1.42, "r²SCAN-D4": 1.45, "B2GP-PLYP-D3(BJ)": 1.27, "CCSD(T)": 1.23}, "agreement": "They agree on its sign, and span 0.22 eV (17% of ωB97M-V's).", "of_which_eV": {"zero-point": 0.01, "spin–orbit": 0.0}}, "anion's_vertical_detachment_energy": {"eV": {"ωB97M-V": 1.5, "PBE0-D3(BJ)": 1.64, "r²SCAN-D4": 1.69, "B2GP-PLYP-D3(BJ)": 1.47, "CCSD(T)": 1.47}, "agreement": "They agree on its sign, and span 0.22 eV (15% of ωB97M-V's).", "of_which_eV": {"spin–orbit": 0.0}}, "the_ion's_relaxation_from_the_neutral's_structure_in_ωB97M-V_eV": 0.1, "the_extra_electron's_orbital_in_the_relaxed_anion_in_ωB97M-V": {"percent_on": {"Ti 3d": 94}, "rms_radius_Å": 1.1, "without_that_electron_it_is_a": "triplet"}}, "breaking": {"a_threshold_is": "The least energy that an electron has to bring, for two parts at rest in their lowest forms. An ion can appear later than that, since no barrier or rate of breaking is calculated, and attachment happens only at the molecule's resonances, which aren't calculated either. A negative threshold means that the step gives out energy. To break a bond into neutrals or an ion pair, an electron usually has to excite the molecule first, which can take several eV more than the energy given. Only the breaks that are listed were calculated, and another, such as one within a ligand or the loss of H2 or HX, may need less.", "breaks": [{"parts": [{"species": "TiBr", "name": "titanium monobromide", "spins": {"TiBr": "quartet", "TiBr⁺": "triplet", "TiBr⁻": "triplet"}, "in_ωB97M-V_eV": {"adiabatic ionisation energy": 6.9, "adiabatic electron affinity": 1.23}}, {"species": "Cl", "name": "chlorine atom", "spins": {"Cl": "doublet", "Cl⁺": "triplet", "Cl⁻": "singlet"}, "in_ωB97M-V_eV": {"adiabatic ionisation energy": 12.99, "adiabatic electron affinity": 3.59}}], "thresholds": [{"bond dissociation energy at 0 K": "TiClBr → TiBr + Cl", "eV": {"ωB97M-V": 5.01, "PBE0-D3(BJ)": 4.93, "r²SCAN-D4": 4.98, "B2GP-PLYP-D3(BJ)": 5.06, "CCSD(T)": 5.15}, "agreement": "They agree on its sign, and span 0.22 eV (4% of ωB97M-V's).", "of_which_eV": {"zero-point": -0.03, "spin–orbit": -0.04}}, {"dissociative ionisation": "e⁻ + TiClBr → TiBr⁺ + Cl + 2 e⁻", "eV": {"ωB97M-V": 11.91, "PBE0-D3(BJ)": 11.96, "r²SCAN-D4": 12.02, "B2GP-PLYP-D3(BJ)": 11.98, "CCSD(T)": 12.13}, "agreement": "They agree on its sign, and span 0.22 eV (2% of ωB97M-V's).", "of_which_eV": {"zero-point": -0.02, "spin–orbit": -0.04}, "dissociation_energy_of_TiClBr⁺_into_these_in_ωB97M-V_eV": 3.79}, {"dissociative ionisation": "e⁻ + TiClBr → TiBr + Cl⁺ + 2 e⁻", "eV": {"ωB97M-V": 18.0, "PBE0-D3(BJ)": 17.91, "r²SCAN-D4": 18.01, "B2GP-PLYP-D3(BJ)": 17.94, "CCSD(T)": 18.05}, "agreement": "They agree on its sign, and span 0.14 eV (1% of ωB97M-V's).", "of_which_eV": {"zero-point": -0.03, "spin–orbit": -0.01}, "dissociation_energy_of_TiClBr⁺_into_these_in_ωB97M-V_eV": 9.88}, {"dissociative attachment": "e⁻ + TiClBr → TiBr⁻ + Cl", "eV": {"ωB97M-V": 3.78, "PBE0-D3(BJ)": 3.9, "r²SCAN-D4": 4.05, "B2GP-PLYP-D3(BJ)": 3.86, "CCSD(T)": 3.79}, "agreement": "They agree on its sign, and span 0.27 eV (7% of ωB97M-V's).", "of_which_eV": {"zero-point": -0.03, "spin–orbit": -0.04}, "dissociation_energy_of_TiClBr⁻_into_these_in_ωB97M-V_eV": 5.11}, {"dissociative attachment": "e⁻ + TiClBr → TiBr + Cl⁻", "eV": {"ωB97M-V": 1.43, "PBE0-D3(BJ)": 1.41, "r²SCAN-D4": 1.41, "B2GP-PLYP-D3(BJ)": 1.55, "CCSD(T)": 1.63}, "agreement": "They agree on its sign, and span 0.22 eV (15% of ωB97M-V's).", "of_which_eV": {"zero-point": -0.03, "spin–orbit": 0.0}, "dissociation_energy_of_TiClBr⁻_into_these_in_ωB97M-V_eV": 2.75}, {"ion pair": "e⁻ + TiClBr → TiBr⁺ + Cl⁻ + e⁻", "eV": {"ωB97M-V": 8.33, "PBE0-D3(BJ)": 8.44, "r²SCAN-D4": 8.45, "B2GP-PLYP-D3(BJ)": 8.48, "CCSD(T)": 8.61}, "agreement": "They agree on its sign, and span 0.28 eV (3% of ωB97M-V's).", "of_which_eV": {"zero-point": -0.02, "spin–orbit": 0.0}}]}, {"parts": [{"species": "TiCl", "name": "titanium monochloride", "spins": {"TiCl": "quartet", "TiCl⁺": "triplet", "TiCl⁻": "triplet"}, "in_ωB97M-V_eV": {"adiabatic ionisation energy": 6.91, "adiabatic electron affinity": 1.16}}, {"species": "Br", "name": "bromine atom", "spins": {"Br": "doublet", "Br⁺": "triplet", "Br⁻": "singlet"}, "in_ωB97M-V_eV": {"adiabatic ionisation energy": 11.71, "adiabatic electron affinity": 3.23}}], "thresholds": [{"bond dissociation energy at 0 K": "TiClBr → TiCl + Br", "eV": {"ωB97M-V": 4.29, "PBE0-D3(BJ)": 4.31, "r²SCAN-D4": 4.36, "B2GP-PLYP-D3(BJ)": 4.44, "CCSD(T)": 4.49}, "agreement": "They agree on its sign, and span 0.20 eV (5% of ωB97M-V's).", "of_which_eV": {"zero-point": -0.02, "spin–orbit": -0.15}}, {"dissociative ionisation": "e⁻ + TiClBr → TiCl⁺ + Br + 2 e⁻", "eV": {"ωB97M-V": 11.2, "PBE0-D3(BJ)": 11.36, "r²SCAN-D4": 11.54, "B2GP-PLYP-D3(BJ)": 11.4, "CCSD(T)": 11.5}, "agreement": "They agree on its sign, and span 0.34 eV (3% of ωB97M-V's).", "of_which_eV": {"zero-point": -0.02, "spin–orbit": -0.15}, "dissociation_energy_of_TiClBr⁺_into_these_in_ωB97M-V_eV": 3.08}, {"dissociative ionisation": "e⁻ + TiClBr → TiCl + Br⁺ + 2 e⁻", "eV": {"ωB97M-V": 16.0, "PBE0-D3(BJ)": 16.06, "r²SCAN-D4": 16.17, "B2GP-PLYP-D3(BJ)": 16.11, "CCSD(T)": 16.17}, "agreement": "They agree on its sign, and span 0.17 eV (1% of ωB97M-V's).", "of_which_eV": {"zero-point": -0.02, "spin–orbit": -0.2}, "dissociation_energy_of_TiClBr⁺_into_these_in_ωB97M-V_eV": 7.88}, {"dissociative attachment": "e⁻ + TiClBr → TiCl⁻ + Br", "eV": {"ωB97M-V": 3.13, "PBE0-D3(BJ)": 3.33, "r²SCAN-D4": 3.48, "B2GP-PLYP-D3(BJ)": 3.31, "CCSD(T)": 3.21}, "agreement": "They agree on its sign, and span 0.35 eV (11% of ωB97M-V's).", "of_which_eV": {"zero-point": -0.03, "spin–orbit": -0.15}, "dissociation_energy_of_TiClBr⁻_into_these_in_ωB97M-V_eV": 4.45}, {"dissociative attachment": "e⁻ + TiClBr → TiCl + Br⁻", "eV": {"ωB97M-V": 1.06, "PBE0-D3(BJ)": 1.04, "r²SCAN-D4": 1.04, "B2GP-PLYP-D3(BJ)": 1.2, "CCSD(T)": 1.23}, "agreement": "They agree on its sign, and span 0.19 eV (18% of ωB97M-V's).", "of_which_eV": {"zero-point": -0.02, "spin–orbit": 0.0}, "dissociation_energy_of_TiClBr⁻_into_these_in_ωB97M-V_eV": 2.38}, {"ion pair": "e⁻ + TiClBr → TiCl⁺ + Br⁻ + e⁻", "eV": {"ωB97M-V": 7.97, "PBE0-D3(BJ)": 8.1, "r²SCAN-D4": 8.22, "B2GP-PLYP-D3(BJ)": 8.16, "CCSD(T)": 8.23}, "agreement": "They agree on its sign, and span 0.26 eV (3% of ωB97M-V's).", "of_which_eV": {"zero-point": -0.02, "spin–orbit": 0.0}}]}], "notes": ["In ωB97M-V the lowest dissociative ionisation here is e⁻ + TiClBr → TiCl⁺ + Br + 2 e⁻, at 11.20 eV. It's the lowest in the other methods too.", "In ωB97M-V the lowest dissociative attachment here is e⁻ + TiClBr → TiCl + Br⁻, at 1.06 eV. It's the lowest in the other methods too."]}, "structures": [{"species": "TiClBr", "spin": "triplet", "⟨S²⟩_in_ωB97M-V": 2.0, "spins_relaxed": ["singlet", "triplet"], "electronic_energies_of_other_low_spins_over_this_one_eV": {"singlet": {"ωB97M-V": 0.36, "PBE0-D3(BJ)": 0.42, "r²SCAN-D4": 0.47, "B2GP-PLYP-D3(BJ)": 0.45, "note": "This is a mixture of spins (⟨S²⟩ is 1.00 in ωB97M-V), so the pure singlet's gap may differ much. It's probably about twice as large."}}, "starts_relaxed": {"by the learned potential": 18, "by DFT": 10}, "in_ωB97X-D3(BJ)": {"parts": [{"part": "Ti", "count": 1, "Hirshfeld_charge_e": 0.48, "Hirshfeld_spin": 1.97}, {"part": "Cl", "count": 1, "distances_Å": {"Ti–Cl": 2.247}, "Hirshfeld_charge_e": -0.25, "Hirshfeld_spin": 0.02}, {"part": "Br", "count": 1, "distances_Å": {"Ti–Br": 2.394}, "Hirshfeld_charge_e": -0.23, "Hirshfeld_spin": 0.01}], "angles_degrees": {"Br–Ti–Cl": [180]}, "zero_point_energy_eV": 0.047, "harmonic_wavenumbers_cm⁻¹": "18 22 258 457", "atoms_Å": "Ti 0.000 0.000 0.000; Cl -1.291 -1.767 -0.510; Br 1.385 1.873 0.551"}}, {"species": "TiClBr⁺", "spin": "doublet", "⟨S²⟩_in_ωB97M-V": 0.76, "spins_relaxed": ["doublet", "quartet"], "starts_relaxed": {"by the learned potential": 22, "by DFT": 8}, "in_ωB97X-D3(BJ)": {"parts": [{"part": "Ti", "count": 1, "Hirshfeld_charge_e": 0.93, "Hirshfeld_spin": 1.03}, {"part": "Cl", "count": 1, "distances_Å": {"Ti–Cl": 2.122}, "Hirshfeld_charge_e": 0.0, "Hirshfeld_spin": -0.01}, {"part": "Br", "count": 1, "distances_Å": {"Ti–Br": 2.265}, "Hirshfeld_charge_e": 0.06, "Hirshfeld_spin": -0.02}], "angles_degrees": {"Br–Ti–Cl": [124]}, "zero_point_energy_eV": 0.063, "harmonic_wavenumbers_cm⁻¹": "73 397 549", "atoms_Å": "Ti 0.000 0.000 0.000; Cl -1.658 -1.264 0.397; Br 0.606 1.737 1.322"}}, {"species": "TiClBr⁻", "spin": "quartet", "⟨S²⟩_in_ωB97M-V": 3.75, "spins_relaxed": ["doublet", "quartet"], "electronic_energies_of_other_low_spins_over_this_one_eV": {"doublet": {"ωB97M-V": -0.13, "PBE0-D3(BJ)": 0.2, "r²SCAN-D4": 0.22, "B2GP-PLYP-D3(BJ)": 0.08}}, "starts_relaxed": {"by the learned potential": 36, "by DFT": 14}, "in_ωB97X-D3(BJ)": {"parts": [{"part": "Ti", "count": 1, "Hirshfeld_charge_e": -0.11, "Hirshfeld_spin": 2.87}, {"part": "Cl", "count": 1, "distances_Å": {"Ti–Cl": 2.377}, "Hirshfeld_charge_e": -0.44, "Hirshfeld_spin": 0.06}, {"part": "Br", "count": 1, "distances_Å": {"Ti–Br": 2.536}, "Hirshfeld_charge_e": -0.45, "Hirshfeld_spin": 0.07}], "angles_degrees": {"Br–Ti–Cl": [178]}, "zero_point_energy_eV": 0.037, "harmonic_wavenumbers_cm⁻¹": "22 27 198 351", "atoms_Å": "Ti 0.000 0.000 0.000; Cl -1.389 -1.852 -0.542; Br 1.446 2.013 0.536"}}], "notes_on_the_results": {"doubts": ["The methods disagree on the spin of TiClBr⁻: the doublet is lower in ωB97M-V, by up to 0.13 eV. The relaxed TiClBr⁻ is taken as the quartet in every method.", "The methods disagree on the spin of TiClBr⁻: in CCSD(T) the doublet, at the neutral's structure, is 0.15 eV below the relaxed quartet that is given, in electronic energy.", "In r²SCAN-D4, TiBr⁺ slid away from the electronic state that it started in.", "In the reference determinant of B2GP-PLYP-D3(BJ), TiClBr⁻ at the neutral's structure is a mixture of spins (⟨S²⟩ is 0.97, against 0.75 for a pure doublet), which makes B2GP-PLYP-D3(BJ) less sure.", "In ωB97M-V the relaxed TiClBr⁻ is 0.10 eV higher than at the neutral's structure, so it isn't that method's lowest form.", "In CCSD(T) the vertical affinity is above the adiabatic one, by up to 0.15 eV in electronic energy, which a method's own lowest structures and states couldn't give. These are single points on ωB97X-D3(BJ)'s, so at least one of the two values is poor there."]}, "run_times": ["search over shapes, conformers and spins, with the learned potential OrbMol-v2 (3 atoms): 12 s on 4 vCPUs (AMD EPYC).", "ωB97X-D3(BJ) relaxations of a neutral species, with its vibrations, and its single points in four functionals and with spin–orbit coupling, and its ions at that structure, its Hartree–Fock orbitals and its dipole in small fields, in PySCF, 5 runs (1 to 3 atoms): 18 to 547 s each on 4 vCPUs (AMD EPYC).", "CCSD(T) in a quadruple-zeta basis, in PySCF, 3 runs (3 atoms): 266 to 714 s each on 8 vCPUs (AMD EPYC, Intel Xeon).", "search over the ions' shapes, conformers and spins, with the learned potential OrbMol-v2 (3 atoms): 17 s on 4 vCPUs (AMD EPYC).", "ωB97X-D3(BJ) relaxations of a cation, with its vibrations, and its single points in four functionals and with spin–orbit coupling, in PySCF, 5 runs (1 to 3 atoms): 14 to 350 s each on 4 vCPUs (AMD EPYC, Intel Xeon).", "ωB97X-D3(BJ) relaxations of an anion, with its vibrations, and its single points in four functionals and with spin–orbit coupling, in PySCF, 5 runs (1 to 3 atoms): 13 to 745 s each on 4 vCPUs (AMD EPYC).", "CCSD(T) in a quadruple-zeta basis, in PySCF, 12 runs (1 to 2 atoms): 6 to 219 s each on 4 vCPUs (AMD EPYC, Intel Xeon)."]}